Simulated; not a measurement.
{"formula": "CaAl12O19", "space_group": "P6_3/mmc", "property": "relaxed structure and formation energy", "method": {"name": "r²SCAN", "program": "dft", "known_error": "On oxides and halides in our tests, it missed measured formation enthalpies by 0.07 eV per atom and volumes by 1% on average. Its competing phases and elements may have used one too. Put on one zero, their energies agreed within 0.13 meV per atom in nine of ten, but about one magnetic run in fifty ended in another state."}, "notes": ["A learned potential took the relaxation's first steps, and DFT finished it. No distortion of lower symmetry was looked for, except any that an order of spins or orbitals brings, so the crystal may be unstable against one.", "The hull is built from a list of measured and predicted phases of these elements, in the same method. Most of those were relaxed by a learned potential and then loosely by DFT, which in a few left the potential's cell as it was.", "A label such as Al1 counts that element's sites, in the structure's order.", "The formation energy is relative to fcc Ca, fcc Al and O₂ molecules.", "The gap in r²SCAN is typically 20 to 30% too narrow, by our tests."], "values": {"formation_energy_eV_per_atom": -3.31, "energy_above_hull_meV_per_atom": 3, "cohesive_energy_eV_per_atom": 6.41, "band_gap_eV": 5.42, "gap_is_direct": true, "least_direct_gap_eV": 5.42, "density_g_per_cm3": 3.79, "volume_Å3_per_atom": 9.13, "magnetic_order": "none", "dimensions_of_bonding": 3, "is_polar": false, "nearest_neighbours_Å": {"Al–O": 1.75, "Ca–O": 2.7}, "neighbours": {"Ca": "12 O (6 at 2.70 and 6 at 2.78 Å) [CaO₁₂ anticuboctahedron]", "Al1": "6 O at 1.88 Å [AlO₆ octahedron, angles 87 to 93°]", "Al2": "5 O (3 at 1.75 and 2 at 2.18 Å) [distorted AlO₅ trigonal bipyramid]", "Al3": "4 O (3 at 1.80 and 1 at 1.81 Å) [AlO₄ tetrahedron]", "Al4 and Al5": "6 O at 1.81 to 2.00 Å [AlO₆ octahedron, uneven bonds, angles 81 to 99°]", "O1": "4 Al (3 at 1.85 and 1 at 2.18 Å)", "O2": "4 Al (1 at 1.81 and 3 at 1.99 Å)", "O3": "3 Al (1 at 1.75 and 2 at 1.95 Å) and 2 Ca at 2.78 Å", "O4": "4 Al (1 at 1.80, 1 at 1.88 and 2 at 2.00 Å)", "O5": "3 Al (2 at 1.81 and 1 at 1.87 Å) and 1 Ca at 2.70 Å"}, "shortest_distances_of_other_pairs_Å": {"Al–Al": 2.57, "Ca–Al": 3.21}, "lowest_mixture_of_other_formulas": [{"formula": "Al2O3", "space_group": "R-3c", "share_of_atoms": 0.781, "formation_energy_eV_per_atom": -3.308, "structure_is_from": "the Materials Project"}, {"formula": "CaAl2O4", "space_group": "P2_1/m", "share_of_atoms": 0.219, "formation_energy_eV_per_atom": -3.327, "structure_is_from": "the Materials Project"}], "energy_above_that_mixture_meV_per_atom": 3}, "measured": ["The measured enthalpy of formation is −3.473 eV per atom, at 298 K, by alkali borate solution calorimetry, taken here to be of the form with space group P6_3/mmc (Geiger et al., Geochimica et Cosmochimica Acta, 1988).", "A measured enthalpy of formation is usually for about 298 K, and from the elements in their standard states. It includes zero-point motion and the heat that the compound and its elements take up from 0 K, which a calculated formation energy leaves out.", "Measured: density 3.69 g/cm³ (hibonite).", "Measured: density 3.79 g/cm³ (theoretical (fully dense) density).", "Measured: density 3.731 g/cm³ (hexagonal).", "Measured: formation enthalpy -10813 kJ/mol (298 K).", "Measured: formation enthalpy -10720 kJ/mol (298 K, alkali borate solution calorimetry at 1063 K)."], "structure": {"cell": {"a": 5.562, "c": 21.819}, "sites": [["Ca", "2c", "1/3", "2/3", 0.25], ["Al", "2a", 0, 0, 0], ["Al", "2b", 0, 0, 0.25], ["Al", "4f", "1/3", "2/3", 0.5283], ["Al", "4f", "1/3", "2/3", 0.6912], ["Al", "12k", 0.1683, 0.3366, 0.1095], ["O", "4e", 0, 0, 0.1501], ["O", "4f", "1/3", "2/3", 0.0546], ["O", "6h", 0.8184, 0.6368, 0.25], ["O", "12k", 0.155, 0.31, 0.5523], ["O", "12k", 0.4966, 0.9932, 0.1494]], "relaxed_in": "r²SCAN", "before_relaxation": {"source": "a calculated one from the Materials Project", "space_group": "P6_3/mmc", "cell": {"a": 5.616, "c": 22.051}, "sites": [["Ca", "2c", "1/3", "2/3", 0.25], ["Al", "2a", 0, 0, 0], ["Al", "2b", 0, 0, 0.25], ["Al", "4f", "1/3", "2/3", 0.528], ["Al", "4f", "1/3", "2/3", 0.691], ["Al", "12k", 0.1683, 0.3366, 0.1096], ["O", "4e", 0, 0, 0.1499], ["O", "4f", "1/3", "2/3", 0.0548], ["O", "6h", 0.8184, 0.6368, 0.25], ["O", "12k", 0.1552, 0.3104, 0.5523], ["O", "12k", 0.4965, 0.993, 0.1496]]}}, "notes_on_the_results": {"notes": ["Through its 12 O, Ca shares faces with 6 Al, edges with 9 Al, and corners with 6 Ca. Through its 4 to 6 O, each Al shares faces with 0 to 3 Ca and 0 to 1 Al, edges with 0 to 3 Ca and 0 to 6 Al, and corners with 6 to 12 Al (Al–O–Al 119 to 139°).", "Another structure of this formula, one from the Materials Project in space group P6_3mc, lies 1 meV per atom below the crystal, which counts as a tie, and has nearly the same volume.", "The relaxed crystal is itself among the listed phases, one from the Materials Project, and the Materials Project or the COD lists a sample in its space group.", "No moments survive from a start with parallel spins.", "The band gap is direct, at Γ."]}, "run_times": {"relaxation_and_ground_state": ["The learned potential PET-MAD, first guess at the structure, which DFT may not use (64 atoms): 29 s on 4 vCPUs (Intel Xeon).", "r²SCAN single point, 2 runs (64 atoms): 17 s (32 k-points, spin-polarised) and 17 s (98 k-points) on 16 vCPUs (AMD EPYC).", "r²SCAN relaxation (64 atoms, 32 k-points, 5 steps): 16 s on 16 vCPUs (AMD EPYC).", "r²SCAN single point with band energies, 2 runs (64 atoms, 32 k-points): 11 s (bands at 3 k-points) and 21 s (bands at 24 k-points) on 16 vCPUs (AMD EPYC).", "Together these used 24 vCPU-minutes."]}}